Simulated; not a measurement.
{"material": "amorphous SiO₂/largely crystalline HfO₂ with an oxide layer of 75% Tc and 25% Na", "family": "dipole layers between amorphous silica and largely crystalline hafnia", "design": {"dopant": "Na", "codopant": "Tc", "share": 75}, "added_cations_1e14_per_cm2": {"Na": 1.81, "Tc": 5.44}, "method": "Learned potentials made this structure. NEP89 quenched the two films, and PET-MAD relaxed them, and then, with every mass set to 25 u, melted the middle of the stack at 5000 K, held it at 3200 K for 4.5 ps, cooled it to 1400 K in 9 ps and then to 100 K, and relaxed it. r²SCAN at 500 eV (PAW, Γ point, dipole correction) then relaxed it for up to 12 steps, towards 0.12 eV/Å. Atoms tagged 0 stayed where the potentials put them, and those tagged 2 moved as one body. The undoped stacks' and crystalline oxides' values were calculated beforehand in the DFT code, with the same PAW files. A threshold shift is the vacuum step of a blank, which is the same stack with a layer of HfO₂, less this stack's. In trials with Tc alone, no chain of bonds joined the silica to the hafnia in 8 of 11 cells. The shift of such a cell is that of two separate faces with the oxide between them, and not of a bonded gate stack.", "check_against_measurements": "This method missed its check: for six elements, differences between mean shifts were 0.32 V off, where 0.25 was allowed and predicting no change gives 0.44. That supports a large change's direction, and not its size. The other quantities are unchecked. No measured shift was compared for Na. No measured shift was compared for Tc.", "limits": "There is no silicon channel, gate metal or fixed charge, and the layer was put at the interface by hand. The potentials have no explicit long-range electrostatics. PET-MAD's energies favour large dipoles more than r²SCAN's do, so it probably exaggerates differences between layers. The slab's free faces can set its gap. The melt's height is fixed by an assumed volume for each oxide, which the added thickness mostly repeats.", "note": "This is one small glass. Its step scatters from glass to glass by 0.6 to 1.2 V, depending on the layer, so only the mean of many is a prediction. A state's shares are as the DFT code divides it among the atoms, and another division would give other shares.", "zero_of_the_shifts": "The blank only adds HfO₂ to HfO₂, which should shift nothing, yet its vacuum step lies 0.26 ± 0.05 V from that of the stack with no layer, for an unknown cause. So the zero of these shifts is unsure by about that much, and those from the blank were mostly more negative than the measured ones.", "left_out_of_the_mean_because": "the gap was under 0.2 eV", "r2SCAN": {"vacuum_step_hafnia_less_silica_eV": -0.99, "slab_gap_eV": 0.06, "highest_filled_state_shares": {"O": 0.93, "Si": 0.06, "Hf": 0.0, "Tc": 0.0, "Na": 0.01}, "lowest_empty_state_shares": {"O": 0.48, "Si": 0.0, "Hf": 0.02, "Tc": 0.5, "Na": 0.0}, "threshold_shift_V": 0.216, "largest_force_left_eV_per_angstrom": 0.241, "dopants": {"Na": {"effective_coordination_number": 3.79, "oxygen_bond_angstrom": 2.32, "share_of_its_oxygens_on_Si": 0.25, "share_of_its_oxygens_on_Hf": 0.38}, "Tc": {"effective_coordination_number": 3.95, "oxygen_bond_angstrom": 1.721, "share_of_its_oxygens_on_Si": 0.04, "share_of_its_oxygens_on_Hf": 0.38}}, "Si_O_Si_bridges": 47, "oxygens_on_one_Si": 2, "O_O_bonds": 0}, "structure_from_the_learned_potentials": {"cell_angstrom": [10.5, 10.5, 31.0], "elements": "O O O O O O Si O O O O Si O Si O O O O O O Si Si O O O Si O O Si Si O O Si O O O Si Si O O O Si O Si O Si O O O O O Si Si Si O O Si Si O Si O Si O Si O O O Si O O O Si O O O Hf O O O Hf Hf Hf O O O Hf Hf O O O O O O O O O O O Hf O O Hf O Hf O Hf O O Hf Hf O O Hf O O Hf Hf Hf O O O O O Hf Hf Hf O O O O O O Hf O O O Hf Hf O O Hf Hf O O O O O O O Tc O O Tc O O O O O O Na Tc O O Tc O O O O O Tc O Na Tc O", "tags": "100011010110110101000100011010111101001101001011100110001101101100100010121122221211212212122221111112212112212121122112222121111212211211122212111111111111111111111111111111", "positions_angstrom": [[10.167, 6.741, 12.372], [0.661, 9.747, 8.015], [6.392, 0.08, 5.75], [7.056, 6.276, 7.64], [9.699, 1.312, 11.888], [6.52, 4.543, 9.537], [3.548, 4.322, 8.262], [1.243, 9.741, 12.513], [1.014, 5.761, 5.392], [2.111, 8.708, 10.149], [5.836, 8.396, 12.986], [2.032, 4.522, 5.691], [5.443, 5.975, 11.574], [6.545, 10.174, 9.585], [0.21, 8.219, 5.897], [8.867, 2.277, 9.356], [8.786, 9.761, 6.74], [3.948, 5.181, 9.584], [6.623, 9.384, 8.164], [3.448, 2.837, 8.909], [7.683, 5.137, 8.57], [5.213, 9.586, 12.06], [4.848, 4.446, 7.292], [6.923, 8.059, 5.814], [3.56, 4.6, 5.039], [10.232, 6.386, 9.378], [5.769, 1.122, 9.816], [0.083, 6.417, 7.803], [1.649, 9.978, 9.263], [8.781, 2.547, 7.764], [7.737, 7.227, 11.662], [2.207, 7.159, 12.225], [2.29, 8.689, 11.784], [3.652, 9.395, 12.193], [0.452, 0.403, 5.636], [1.348, 4.634, 12.694], [10.4, 6.648, 6.193], [6.131, 1.59, 6.317], [0.925, 5.793, 10.279], [6.624, 6.111, 13.863], [1.228, 3.154, 5.242], [1.082, 5.961, 11.949], [7.602, 1.926, 6.876], [0.953, 1.858, 6.203], [9.794, 7.842, 9.991], [5.069, 4.354, 5.686], [8.84, 5.584, 9.601], [5.762, 9.177, 10.58], [7.386, 2.29, 11.531], [2.431, 1.623, 6.812], [10.278, 2.245, 7.257], [0.008, 10.384, 11.694], [8.537, 1.496, 10.722], [3.51, 1.493, 8.004], [5.62, 2.829, 5.365], [5.017, 1.381, 7.471], [6.391, 6.956, 12.465], [5.832, 1.893, 11.272], [8.871, 6.285, 5.707], [5.232, 4.757, 10.513], [0.66, 0.298, 10.25], [7.275, 6.494, 6.048], [5.023, 3.303, 11.273], [9.25, 7.763, 11.537], [2.263, 4.556, 7.303], [8.531, 4.134, 7.632], [8.027, 0.044, 10.147], [10.399, 9.663, 6.569], [6.222, 5.468, 5.293], [3.064, 0.186, 8.814], [9.338, 9.302, 12.016], [7.186, 9.444, 6.629], [3.974, 5.999, 15.165], [4.008, 10.205, 25.949], [6.122, 8.227, 17.395], [9.474, 8.151, 21.911], [9.245, 2.559, 23.947], [7.505, 7.765, 25.903], [7.51, 10.208, 25.952], [5.756, 3.806, 25.531], [5.739, 2.899, 21.839], [7.507, 1.148, 24.426], [3.032, 8.847, 19.981], [7.435, 1.385, 22.269], [4.006, 2.512, 25.898], [4.398, 8.211, 18.62], [4.011, 6.393, 24.425], [9.258, 0.029, 24.138], [0.32, 3.675, 15.846], [4.005, 4.956, 25.957], [5.636, 9.398, 20.117], [2.251, 2.552, 23.946], [0.511, 4.952, 25.961], [9.253, 7.806, 23.946], [5.76, 0.03, 24.134], [2.595, 1.583, 20.069], [9.134, 4.233, 20.246], [4.137, 6.622, 22.196], [2.179, 2.584, 21.883], [7.393, 6.658, 22.306], [7.531, 3.91, 22.113], [5.76, 9.058, 25.524], [5.754, 2.556, 23.943], [4.157, 5.451, 20.348], [7.506, 4.957, 25.961], [9.274, 2.676, 21.714], [8.718, 7.721, 16.445], [0.501, 2.51, 25.902], [9.255, 3.807, 25.536], [5.798, 8.073, 21.838], [5.759, 5.277, 24.141], [3.821, 3.869, 21.715], [7.508, 6.396, 24.431], [0.485, 6.612, 22.328], [4.042, 9.19, 22.215], [2.261, 9.055, 25.524], [0.511, 6.39, 24.429], [7.392, 0.312, 20.437], [4.122, 0.429, 18.515], [2.267, 7.802, 23.939], [7.5, 2.514, 25.904], [4.015, 7.763, 25.897], [9.259, 5.28, 24.149], [2.31, 7.915, 21.761], [4.007, 1.144, 24.424], [0.321, 5.513, 20.426], [0.711, 3.897, 21.541], [9.008, 1.372, 20.275], [0.488, 1.504, 22.344], [0.516, 7.761, 25.896], [7.073, 0.712, 18.229], [2.259, 5.274, 24.139], [9.258, 9.059, 25.529], [3.932, 1.374, 22.333], [0.66, 9.074, 21.63], [0.509, 10.202, 25.954], [7.539, 5.416, 20.684], [4.041, 0.078, 20.717], [8.535, 4.11, 17.294], [2.256, 0.026, 24.135], [0.507, 1.142, 24.428], [2.257, 3.806, 25.531], [10.18, 2.074, 17.982], [5.76, 7.805, 23.939], [0.462, 9.57, 16.343], [5.659, 1.46, 20.433], [5.882, 4.298, 20.27], [3.044, 8.706, 17.148], [3.911, 6.366, 18.488], [6.253, 1.316, 16.826], [5.733, 6.874, 20.207], [2.21, 6.245, 20.493], [5.472, 5.231, 14.995], [9.258, 6.808, 20.46], [1.229, 6.92, 15.946], [0.642, 4.783, 18.439], [5.002, 2.527, 17.332], [5.554, 0.056, 15.969], [0.644, 7.794, 18.47], [2.54, 5.228, 16.974], [10.146, 3.654, 17.421], [7.382, 2.042, 15.824], [5.197, 3.651, 14.493], [1.317, 8.268, 16.977], [3.446, 3.763, 18.982], [7.699, 9.202, 21.677], [8.351, 8.977, 18.918], [7.742, 6.227, 18.537], [6.17, 5.188, 16.518], [7.769, 7.788, 17.827], [2.228, 2.021, 17.197], [0.047, 3.242, 13.558], [3.397, 2.09, 18.378], [5.484, 0.684, 12.342]]}, "structure_after_r2SCAN": {"cell_angstrom": [10.5, 10.5, 31.0], "elements": "O O O O O O Si O O O O Si O Si O O O O O O Si Si O O O Si O O Si Si O O Si O O O Si Si O O O Si O Si O Si O O O O O Si Si Si O O Si Si O Si O Si O Si O O O Si O O O Si O O O Hf O O O Hf Hf Hf O O O Hf Hf O O O O O O O O O O O Hf O O Hf O Hf O Hf O O Hf Hf O O Hf O O Hf Hf Hf O O O O O Hf Hf Hf O O O O O O Hf O O O Hf Hf O O Hf Hf O O O O O O O Tc O O Tc O O O O O O Na Tc O O Tc O O O O O Tc O Na Tc O", "tags": "100011010110110101000100011010111101001101001011100110001101101100100010121122221211212212122221111112212112212121122112222121111212211211122212111111111111111111111111111111", "positions_angstrom": [[10.217, 6.702, 12.363], [0.661, 9.747, 8.015], [6.392, 0.08, 5.75], [7.056, 6.276, 7.64], [9.711, 1.268, 11.875], [6.523, 4.528, 9.531], [3.548, 4.322, 8.262], [1.248, 9.692, 12.47], [1.014, 5.761, 5.392], [2.126, 8.681, 10.12], [5.84, 8.34, 12.987], [2.032, 4.522, 5.691], [5.465, 5.915, 11.6], [6.56, 10.148, 9.593], [0.21, 8.219, 5.897], [8.866, 2.267, 9.356], [8.786, 9.761, 6.74], [3.953, 5.178, 9.589], [6.623, 9.384, 8.164], [3.448, 2.837, 8.909], [7.683, 5.137, 8.57], [5.232, 9.536, 12.058], [4.848, 4.446, 7.292], [6.923, 8.059, 5.814], [3.56, 4.6, 5.039], [10.232, 6.378, 9.374], [5.783, 1.09, 9.821], [0.083, 6.417, 7.803], [1.66, 9.962, 9.251], [8.781, 2.547, 7.764], [7.767, 7.16, 11.717], [2.244, 7.124, 12.198], [2.31, 8.652, 11.752], [3.667, 9.366, 12.168], [0.452, 0.403, 5.636], [1.404, 4.576, 12.6], [10.4, 6.648, 6.193], [6.131, 1.59, 6.317], [0.944, 5.79, 10.246], [6.638, 6.053, 13.903], [1.228, 3.154, 5.242], [1.125, 5.929, 11.91], [7.602, 1.926, 6.876], [0.953, 1.858, 6.203], [9.792, 7.825, 10.01], [5.069, 4.354, 5.686], [8.84, 5.581, 9.601], [5.792, 9.134, 10.582], [7.395, 2.257, 11.531], [2.431, 1.623, 6.812], [10.278, 2.245, 7.257], [0.0, 10.328, 11.671], [8.543, 1.473, 10.714], [3.51, 1.493, 8.004], [5.62, 2.829, 5.365], [5.017, 1.381, 7.471], [6.405, 6.898, 12.492], [5.84, 1.86, 11.278], [8.871, 6.285, 5.707], [5.235, 4.725, 10.507], [0.662, 0.266, 10.243], [7.275, 6.494, 6.048], [5.022, 3.264, 11.25], [9.268, 7.718, 11.564], [2.263, 4.556, 7.303], [8.531, 4.134, 7.632], [8.048, 0.017, 10.144], [10.399, 9.663, 6.569], [6.222, 5.468, 5.293], [3.064, 0.186, 8.814], [9.33, 9.261, 12.04], [7.186, 9.444, 6.629], [3.993, 5.159, 14.801], [4.0, 9.456, 25.728], [6.171, 7.614, 17.204], [9.464, 7.412, 21.697], [9.236, 1.809, 23.727], [7.496, 7.016, 25.683], [7.502, 9.458, 25.731], [5.747, 3.057, 25.311], [5.733, 2.153, 21.614], [7.498, 0.398, 24.206], [3.06, 8.1, 19.736], [7.422, 0.648, 22.04], [3.997, 1.763, 25.678], [4.424, 7.432, 18.409], [4.002, 5.643, 24.205], [9.249, -0.721, 23.917], [0.699, 3.166, 15.604], [3.996, 4.206, 25.736], [5.646, 8.674, 19.904], [2.242, 1.803, 23.726], [0.502, 4.203, 25.741], [9.244, 7.057, 23.725], [5.751, -0.72, 23.914], [2.59, 0.818, 19.841], [9.135, 3.504, 20.014], [4.132, 5.873, 21.971], [2.164, 1.821, 21.685], [7.388, 5.911, 22.073], [7.526, 3.169, 21.873], [5.751, 8.308, 25.303], [5.745, 1.806, 23.723], [4.144, 4.719, 20.138], [7.497, 4.208, 25.74], [9.272, 1.924, 21.479], [8.796, 7.242, 16.316], [0.492, 1.761, 25.681], [9.246, 3.058, 25.315], [5.809, 7.334, 21.628], [5.75, 4.527, 23.921], [3.79, 3.112, 21.452], [7.499, 5.646, 24.211], [0.476, 5.864, 22.111], [4.036, 8.451, 21.994], [2.253, 8.305, 25.304], [0.503, 5.64, 24.208], [7.394, -0.433, 20.225], [4.107, -0.293, 18.245], [2.258, 7.052, 23.719], [7.491, 1.765, 25.684], [4.006, 7.014, 25.676], [9.25, 4.531, 23.929], [2.298, 7.176, 21.54], [3.999, 0.394, 24.203], [0.317, 4.766, 20.256], [0.71, 3.136, 21.33], [8.999, 0.639, 20.035], [0.478, 0.747, 22.115], [0.507, 7.011, 25.675], [7.037, 0.04, 17.986], [2.25, 4.525, 23.918], [9.25, 8.31, 25.309], [3.926, 0.625, 22.107], [0.655, 8.323, 21.41], [0.5, 9.452, 25.734], [7.534, 4.673, 20.451], [4.052, -0.678, 20.5], [8.738, 3.816, 16.653], [2.247, -0.723, 23.915], [0.498, 0.393, 24.208], [2.248, 3.057, 25.311], [10.072, 1.642, 17.631], [5.752, 7.056, 23.719], [0.918, 9.115, 15.582], [5.648, 0.726, 20.199], [5.869, 3.57, 20.058], [3.23, 7.98, 16.827], [3.913, 5.6, 18.259], [6.28, 0.693, 16.584], [5.714, 6.156, 19.977], [2.196, 5.528, 20.262], [5.642, 4.77, 14.764], [9.276, 6.079, 20.235], [1.211, 6.339, 15.725], [0.65, 4.254, 18.206], [4.939, 1.833, 17.044], [5.688, -0.545, 15.626], [0.662, 7.792, 18.006], [2.565, 4.668, 16.612], [10.255, 3.203, 17.04], [7.42, 1.528, 15.691], [5.828, 3.267, 14.031], [1.467, 7.827, 16.515], [3.409, 2.989, 18.736], [7.682, 8.467, 21.503], [8.33, 8.359, 18.84], [7.781, 5.619, 18.31], [6.155, 4.652, 16.355], [7.812, 7.205, 17.669], [2.167, 1.243, 17.025], [0.281, 2.957, 13.318], [3.366, 1.324, 18.171], [5.502, 0.636, 12.336]]}, "run_times": ["melt and quench of 2 cells with the learned potential PET-MAD, 64 runs (174 atoms): 2,402 to 5,936 s each on 4 vCPUs (AMD EPYC, Intel Xeon).", "r²SCAN relaxation, 128 runs (174 atoms): 200 to 1,229 s each on 16 vCPUs (AMD EPYC, Intel Xeon).", "HSE06 single point, 3 runs (174 atoms): 1,116 to 1,695 s each on 16 vCPUs (Intel Xeon)."]}